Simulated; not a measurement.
{"formula": "C32H30Cl4N4O4", "space_group": "P-1", "property": "orbital make-up of the electronic states", "method": {"name": "r²SCAN+rVV10, with Löwdin's projections of the states", "program": "our DFT code", "known_error": "In our tests on 61 crystals, our DFT code and VASP agreed within 0.05 eV on a centre and 1 point on a share nine times in ten, but another choice of orbitals often changes a share by 10 to 60% of itself, and typically moves a centre by 0.1 eV, or by 0.3 for an early metal's d and 0.7 for a metal's p."}, "notes": ["Our DFT code projects the states on free atoms' orbitals, made orthogonal by Löwdin's method, and our own script averages over energy, so counts and shares are approximate.", "A shell's centre is the mean energy of the middle 80% of its filled states, over all its element's atoms, and its marks are the means around their 10% and 90% points. Its count includes its share of the bonds, so a formally empty shell has one too.", "What a shell has below the lowest energy that is counted, as in the 2s bands of N, O and F, is left out, so its count can be short.", "Energies are from the valence-band top, and states are counted down to −12 eV. A shell may have gaps between its marks, so its centre is a mean and needn't be a level. Weight in a distant band can pull a mark far out, and the centre too.", "The shares of the highest filled and the lowest empty state are means over any states that are degenerate with them. Those within 0.3 eV can differ, since a flatter band nearby can outweigh that state.", "The rest of the states lies in shells that aren't named, such as most elements' outer s, or in no orbital, as between the atoms.", "The remaining notes are on the crystal's structure and ground state.", "In a crystal of molecules, the gap in r²SCAN+rVV10 was typically 35 to 45% narrower than by G₀W₀ in our tests."], "structure": {"cell": {"a": 7.347, "b": 7.867, "c": 14.016, "alpha": 103.89, "beta": 100.71, "gamma": 91.28}, "sites": [["C", "2i", 0.0313, 0.2486, 0.4212], ["C", "2i", 0.0355, 0.7439, 0.388], ["C", "2i", 0.0767, 0.7426, 0.2867], ["C", "2i", 0.1314, 0.2029, 0.585], ["C", "2i", 0.1656, 0.1967, 0.4902], ["C", "2i", 0.1353, 0.6951, 0.5541], ["C", "2i", 0.1553, 0.6741, 0.0032], ["C", "2i", 0.1667, 0.6933, 0.4593], ["C", "2i", 0.2013, 0.8966, 0.8562], ["C", "2i", 0.2235, 0.965, 0.9663], ["C", "2i", 0.2821, 0.1195, 0.1252], ["C", "2i", 0.2791, 0.1317, 0.0268], ["C", "2i", 0.3277, 0.2588, 0.2206], ["C", "2i", 0.3322, 0.5809, 0.001], ["C", "2i", 0.3792, 0.4957, 0.9104], ["C", "2i", 0.4543, 0.5844, 0.0905], ["H", "2i", 0.057, 0.2436, 0.3471], ["H", "2i", 0.0604, 0.6342, 0.9309], ["H", "2i", 0.0913, 0.7915, 0.8266], ["H", "2i", 0.0859, 0.6468, 0.0609], ["H", "2i", 0.1819, 0.8984, 0.2143], ["H", "2i", 0.1679, 0.0017, 0.819], ["H", "2i", 0.2197, 0.352, 0.227], ["H", "2i", 0.2407, 0.6542, 0.6074], ["H", "2i", 0.2944, 0.1501, 0.4706], ["H", "2i", 0.2834, 0.4902, 0.8406], ["H", "2i", 0.3123, 0.246, 0.002], ["H", "2i", 0.3302, 0.8448, 0.8369], ["H", "2i", 0.346, 0.2018, 0.2852], ["H", "2i", 0.4182, 0.6495, 0.1613], ["H", "2i", 0.4552, 0.3363, 0.2244], ["O", "2i", 0.0415, 0.6124, 0.2167], ["O", "2i", 0.1535, 0.8926, 0.2848], ["N", "2i", 0.1938, 0.8634, 0.0279], ["N", "2i", 0.2313, 0.9549, 0.1249], ["Cl", "2i", 0.2997, 0.141, 0.6724], ["Cl", "2i", 0.3759, 0.6277, 0.4281]], "relaxed_in": "r²SCAN+rVV10", "starting_structure": "a measured one from the Crystallography Open Database"}, "values": {"filled_shells": {"C 2p": {"electrons_per_atom": 2.7, "centre_eV": -4.74, "lower_mark_eV": -8.9, "upper_mark_eV": -0.8}, "H 1s": {"electrons_per_atom": 0.6, "centre_eV": -5.33, "lower_mark_eV": -9.4, "upper_mark_eV": -3.1}, "O 2p": {"electrons_per_atom": 4.7, "centre_eV": -3.98, "lower_mark_eV": -8.4, "upper_mark_eV": -1.1}, "N 2p": {"electrons_per_atom": 3.2, "centre_eV": -4.57, "lower_mark_eV": -9.7, "upper_mark_eV": -0.4}, "Cl 3p": {"electrons_per_atom": 5.1, "centre_eV": -3.21, "lower_mark_eV": -6.4, "upper_mark_eV": -1.4}}, "shares_within_0.3_eV_of_the_valence_band_top_percent": {"C 2p": 68, "N 2p": 26, "H 1s": 4, "O 2p": 1, "the rest": 1}, "shares_within_0.3_eV_of_the_conduction_band_bottom_percent": {"C 2p": 86, "Cl 3p": 2, "H 1s": 1, "O 2p": 1, "N 2p": 1, "the rest": 8}, "shares_of_the_highest_filled_state_percent": {"C 2p": 72, "N 2p": 23, "H 1s": 3, "the rest": 1}, "shares_of_the_lowest_empty_state_percent": {"C 2p": 87, "Cl 3p": 3, "the rest": 9}}, "ground_state": {"method": "r²SCAN+rVV10", "program": "our DFT code", "energy_above_hull_meV_per_atom": 269, "magnetic_order": "none"}, "run_times": {"this_property": ["Our DFT code, r²SCAN+rVV10 single point with density of states (74 atoms, 48 k-points, 320-point k-mesh for the density of states): 5.8 min on 16 vCPUs (Intel Xeon)."]}}